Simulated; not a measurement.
{"formula": "Zr2WIn", "space_group": "P4/mmm", "property": "optical response and colour of a metal", "method": {"name": "r²SCAN", "program": "dft", "known_error": "In our tests on 21 metals, its reflectance near 633 nm missed the measured one by 4 percentage points in the median, but by 19 to 28 in copper, TiN and AuAl₂, and in an earlier test by 38 in VN."}, "notes": ["The spectrum is that of independent particles, without local fields or spin–orbit coupling. The free electrons' damping isn't calculated, but taken as 0.1 eV. The transitions between bands are smeared by 0.1 eV, and their lifetimes, which would smooth peaks and dips, are left out.", "A reflectance is a flat surface's at normal incidence, and the colour is that of its mirror reflection in daylight. They and ε are means over polarisations. The film is free-standing and has that mean ε, and the sunlight is AM1.5G. The sphere is far smaller than the wavelength, and a value for a range is a mean over photon energy.", "The lowest plasmon is taken as the first energy at which ε₁ rises through zero with an ε₂ under 2, or under 5 if that zero is sharp. The strongest peak of energy loss can lie far higher. Over 8 eV ε₁ often grazes zero, so the plasmon can be many eV wide, and another zero could have counted. Its energy hasn't been tested against measurement."], "values": {"unscreened_plasma_energy_of_free_electrons_eV": 3.92, "least_unscreened_plasma_energy_over_polarisations_eV": 3.21, "polarisation_of_plasmon_and_onset": "across c", "lowest_plasmon_eV": 16.32, "interband_onset_eV": null, "reflectance_percent": {"450 nm": 52, "550 nm": 50, "633 nm": 50, "650 nm": 50}, "permittivity_at_633_nm": {"ε1": 12, "ε2": 22}, "interband_ε2": {"0.5 eV": 19, "0.75 eV": 35, "1 eV": 22, "1.25 eV": 20, "1.5 eV": 20, "2 eV": 22, "3 eV": 26, "5 eV": 12}, "colour_CIELAB": {"L*": 76, "a*": 2, "b*": -2, "C*": 3}, "sunlight_absorbed_by_an_opaque_piece_percent": 47, "daylight_through_a_10_nm_film_percent": 20, "width_of_hyperbolic_range_eV": 0.0, "absorption_of_a_small_sphere_in_water_um2_per_um3": {"400 to 700 nm": 8.8, "700 to 1350 nm": 4.6}, "mean_interband_ε2_from_800_to_2500_nm": 24}, "structure": {"cell": {"a": 3.479, "c": 6.777}, "sites": [["Zr", "2g", 0, 0, 0.2268], ["W", "1c", 0.5, 0.5, 0], ["In", "1d", 0.5, 0.5, 0.5]], "relaxed_in": "r²SCAN", "starting_structure": "a calculated one from the Alexandria database"}, "ground_state": {"method": "r²SCAN", "program": "dft", "energy_above_hull_meV_per_atom": 112, "magnetic_order": "none"}, "notes_on_the_results": {"notes": ["The free electrons' plasma energy is 3.92 eV (4.2 across c and 3.2 along c). The plasmon is given for light polarised across c, where the crystal conducts best. That polarisation's ε₁ first rises through zero at 0.60 eV, but with an ε₂ of 42 that is too damped to count as a plasmon. The lowest zero that is sharp, or has little loss, is the plasmon at 16.32 eV.", "Up to 8 eV, the mean ε₂ of the transitions between bands has local peaks of 37 at 0.7 eV and 27 at 2.9 eV. For light polarised across c, the ε₂ of the transitions between bands is already over 1 at 0.3 eV, the lowest energy that is looked at, so no onset is given. A clear window, in which it stays under 1 just above the plasmon, is looked for only where the plasmon lies under 5 eV.", "The absorption of a small sphere of it in water has no strong, clear peak between 0.5 and 5 eV, but rises to 43 μm² per μm³ by 5 eV. The sphere's plasmon needs ε₁ near −3.5 and a small ε₂.", "From 3.96 eV to 4.38 eV, ε₁ is negative for one polarisation and positive for another, and that is the widest of several such stretches. But to count as hyperbolic it has to be larger in size than ε₂ in both, and no such range is 0.05 eV wide. Within that stretch it comes nearest at 4.12 eV, where ε is 1.1 + 14i across c and −4.6 + 20i along c."]}, "run_times": {"this_property": ["r²SCAN single point with independent-particle optics (4 atoms, 810 k-points, 405-point k-mesh for the optics, 66 bands, k·p interpolation between the k-points): 55 s on 4 vCPUs (Intel Xeon)."]}}